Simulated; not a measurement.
{"formula": "Ba4B2ON4", "space_group": "Cmce", "property": "point defect", "of": {"defect": "N on O's site"}, "method": {"name": "HSE06 supercell at one k-point, with the atoms held where r²SCAN left them after a search in PBEsol, and corrected for its size", "program": "VASP 6.6.1, with our DFT code for the band gap and the permittivities, and pydefect 0.10.1 for the correction"}, "notes": ["Charges from +3 to −1 were calculated, in a supercell of 66 atoms whose images lie 10.3 Å apart. There, at one mean-value k-point, away from Γ, VASP relaxed 19 defect structures with PBEsol, and then, with r²SCAN, the best at each charge that the defect held. A relaxation stops, often at its first step in the second functional, once it is predicted to gain under 4 meV more in the first or 8 meV in the second, and that gain is counted. One that runs out of steps may have up to 50 meV left. The size correction (after Kumagai and Oba) uses a static permittivity of 16.3 to 18.0 by axis.", "The remaining notes are on the crystal's structure and ground state.", "The gap in r²SCAN is typically 20 to 30% too narrow, by our tests."], "caution": "Some of these results are doubtful; see the notes after them.", "values": {"host_band_gap_eV": 4.0, "stable_charges": null, "transition_levels": [{"charges": "+3/+1", "above_valence_band_eV": null, "below_conduction_band_eV": null}, {"charges": "+1/0", "above_valence_band_eV": 0.58, "below_conduction_band_eV": 3.42}, {"charges": "0/-1", "above_valence_band_eV": 1.78, "below_conduction_band_eV": 2.22}]}, "structure": {"cell": {"a": 15.813, "b": 7.295, "c": 7.323}, "sites": [["Ba", "8d", 0.1741, 0, 0], ["Ba", "8f", 0, 0.1936, 0.3065], ["B", "8d", 0.3623, 0, 0], ["O", "4a", 0, 0, 0], ["N", "16g", 0.1342, 0.13, 0.6289]], "relaxed_in": "r²SCAN", "starting_structure": "a measured one from the Crystallography Open Database"}, "ground_state": {"method": "r²SCAN", "program": "our DFT code", "energy_above_hull_meV_per_atom": 0, "magnetic_order": "none"}, "notes_on_the_results": {"notes": ["VASP then ran HSE06 on four of the defect's structures and on the perfect cell, with the atoms held. Those are the states that were stable in r²SCAN or might become so, and the hybrid hasn't tested any other charge. The valence-band top is the perfect cell's highest level, moved by r²SCAN's step from its k-point to the true top, and the gap of 4.0 eV is HSE06's by our DFT code.", "As the Fermi level rises through the gap, the defect's charge seems to go from +3 to +1, then 0, then −1. (+3/+1) isn't settled: at a charge of +2, its electron might trap itself in so polar a crystal, and no distortion that would trap it was calculated. Whatever that state's energy, the charges +3 and +1 cross 0.22 eV above the valence-band top and 3.78 eV below the conduction-band bottom. The charge of +1 may not be stable at all, since the state at a charge of +2 may lie lower. (+1/0) lies 0.58 eV above the valence-band top and 3.42 eV below the conduction-band bottom. (0/−1) lies 1.78 eV above the valence-band top and 2.22 eV below the conduction-band bottom.", "Counting from the valence-band top, the study from r²SCAN's energies, in the same gap, has (+1/0) at 0.72 eV; (0/−1) at 1.79 eV.", "At a charge of −1, it has 6 Ba at 2.63 to 2.70 Å, where O had 6 Ba at 2.65 to 2.75 Å. At a charge of 0, with one unpaired electron and 76% of the atoms' spin on one N, it has 6 Ba at 2.63 to 2.82 Å, where O had 6 Ba at 2.65 to 2.75 Å. At a charge of +1, with two unpaired electrons and 75% of the atoms' spin on one N, it has 6 Ba at 2.72 to 2.89 Å, where O had 6 Ba at 2.65 to 2.75 Å. At a charge of +3, it has 1 N at 1.40 Å, 1 O at 1.45 Å and 2 Ba at 2.68 Å, where O had 6 Ba at 2.65 to 2.75 Å (of which 4 Ba are now 3.01 to 5.56 Å away), and lies 3.1 Å off the site, and one O atom has moved 2.5 Å towards the defect's site.", "At a charge of +1 at least one starting structure didn't settle, or rearranged the whole cell, and is left out.", "Each charge's spin was chosen at a k-point that splits degenerate levels, and in PBEsol unless another came close there, so a higher one may be the true one. At a charge of +3 it has moved so far that it is really an interstitial beside a vacancy. Only the nearest neighbours are listed, so longer bonds may be left out.", "HSE06 often makes so wide a gap too narrow, by a few tenths of an eV or, in the widest, by over 2 eV, so levels may lie further from one edge or both than is given, and one just inside the true gap may be missed."], "on_the_method": {"known_error": "This sort of defect wasn't checked systematically, but donors' levels deeper than 0.1 eV were 0.3 eV from measured ones on average, and anion vacancies' 0.5 eV."}}, "run_times": {"this_property": ["Our DFT code, r²SCAN single point (22 atoms, 36 k-points): 8 s on 4 vCPUs (AMD EPYC).", "Our DFT code, HSE06 single point with band energies, 2 runs (22 atoms, 3×3×3 k-mesh): 55 s (bands at 1 k-point) and 2.9 min (bands at 2 k-points) on 16 vCPUs.", "Our DFT code, r²SCAN single point with band energies (22 atoms, 48 k-points, bands at 4 k-points): 15 s on 4 vCPUs (AMD EPYC).", "Our DFT code, r²SCAN DFPT Γ-point phonons, permittivity and Born charges with their ground state (22 atoms, 36 k-points, further k-points of its own for the field's response): 55 s on 16 vCPUs (AMD EPYC).", "pydefect, finite-size charge corrections, 26 runs: 1 to 4 s each on 4 vCPUs (AMD EPYC), summing to 62 s.", "Its runs, timed or not, include those on the perfect crystal, and the semilocal search for the defect's structures."]}}